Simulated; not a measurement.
{"formula": "InP", "space_group": "F-43m", "property": "point defect", "of": {"defect": "Mg on In's site"}, "method": {"name": "DD-RSH-CAM supercell at one k-point, with the atoms relaxed from where r²SCAN+rVV10 left them after a search in PBEsol, and corrected for its size, with r²SCAN+rVV10's changes of energy in a larger supercell of 128 atoms", "program": "VASP 6.6.1, with our DFT code for the band gap and the permittivities, and pydefect 0.10.1 for the correction", "known_error": "Four deep acceptors' levels were 0.4 to 1.2 eV deeper than measured; those tests had no larger supercell and no relaxation in the hybrid."}, "notes": ["Charges from +1 to −1 were calculated, in a supercell of 54 atoms whose images lie 12.5 Å apart. There, at one mean-value k-point, away from Γ, VASP relaxed eight defect structures with PBEsol, and then, with r²SCAN+rVV10, the best at each charge that the defect held. A relaxation stops, often at its first step in the second functional, once it is predicted to gain under 4 meV more in the first or 8 meV in the second, and that gain is counted. One that runs out of steps may have up to 50 meV left. The size correction (after Kumagai and Oba) uses a static permittivity of 12.5.", "Only the nearest neighbours are listed, so longer bonds may be left out.", "A shallow level's depth isn't the hybrid's own, since the model takes its mass and permittivity from the study in r²SCAN."], "caution": "Some of these results are doubtful; see the notes after them.", "structure": {"cell": {"a": 5.886}, "sites": [["In", "4a", 0, 0, 0], ["P", "4c", 0.25, 0.25, 0.25]], "relaxed_in": "r²SCAN+rVV10", "starting_structure": "a measured one from the Crystallography Open Database"}, "values": {"host_band_gap_eV": 1.46, "stable_charges": [0, -1], "transition_levels": [{"charges": "0/-1", "above_valence_band_eV": 0.04, "below_conduction_band_eV": 1.41, "kind": "shallow acceptor"}]}, "measured": ["Measured on InP (F-43m): defect level above the valence band 41 meV (for Mg, acceptor).", "Measured on InP (F-43m): defect level above the valence band 41 meV (for Mg, shallow acceptor).", "Measured on InP (F-43m): defect level above the valence band 41 meV, or 0.041 eV (for Mg, shallow acceptor).", "Measured on InP (F-43m): defect level above the valence band 41 meV (for Mg, shallow acceptor, cation site)."], "ground_state": {"method": "r²SCAN+rVV10", "program": "our DFT code", "energy_above_hull_meV_per_atom": 0, "magnetic_order": "none"}, "notes_on_the_results": {"notes": ["VASP then relaxed the perfect cell and three of the defect's structures in DD-RSH-CAM, on the same lattice but without dispersion forces. The perfect cell's atoms hardly moved. The valence-band top is the perfect cell's highest level, moved by r²SCAN's step from its k-point to the true top, and the gap of 1.5 eV is DD-RSH-CAM's by our DFT code. DD-RSH-CAM's share of exact exchange falls from 100% at short range to 10% at long range, which is the inverse of the crystal's electronic permittivity, and is half way between at 0.4 Å.", "With r²SCAN+rVV10, VASP also relaxed the states that are stable or nearly so in a larger supercell, of 128 atoms whose images lie 16.6 Å apart, and corrected them likewise. That changed their energies by 0.00 eV at −1. DD-RSH-CAM wasn't run in that cell, and its energies at those charges are given the same changes.", "As the Fermi level rises through the gap, the defect's charge goes from 0 to −1. (0/−1) is shallow: no deeper state of its hole was found, and a hydrogen-like model with a calculated band mass of 0.52 free-electron masses binds it by roughly 0.045 eV. No positive state was found to be stable in the gap (though the crossing (+1/−1) lies only 0.33 eV inside the valence band).", "Counting from the valence-band top, the study from r²SCAN+rVV10's energies, in HSE06's gap of 1.4 eV, has (0/−1) shallow, about 0.045 eV from the valence-band top by a hydrogen-like model.", "At a charge of −1, it has 4 P at 2.49 Å, where In had 4 P at 2.55 Å.", "At a charge of +1 it can rearrange, but the best such structure that was found misses being stable by 0.71 eV where it comes nearest: it has 4 P at 2.43 to 2.54 Å, where In had 4 P at 2.55 Å, and lies 0.6 Å off the site, and 2 P atoms have moved 0.9 to 1.0 Å off their sites.", "In DD-RSH-CAM some of the charge is in a band at a charge of 0, so that state is left out.", "The defect's own relaxation in DD-RSH-CAM gained 0.02 eV at +1 and 0.00 eV at −1.", "These further numbers aren't settled. A state at a charge of 0 isn't counted, since some of the charge is in a band. If it is counted, then by DD-RSH-CAM's own states, at +1, 0 and −1, (0/−1) lies 0.26 eV above the valence-band top. The energy of so spread a hole depends on the cell. At its one k-point, the perfect crystal's highest filled level lies 0.09 eV below the valence-band top, and the hole gains up to 0.17 eV by exchange with itself.", "The remaining notes are on the crystal's structure and ground state.", "At its size, the gap in r²SCAN+rVV10 is typically 20 to 40% too narrow, by our tests, and can be under half the real one."]}, "run_times": {"this_property": ["Our DFT code, r²SCAN DFPT permittivity and Born charges with their ground state (2 atoms, 432 k-points, 2,000-point k-mesh for the density and further k-points of its own for the field's response): 9 s on 4 vCPUs (Intel Xeon).", "Our DFT code, RPA@r²SCAN dielectric matrix at one q-point with its ground state (2 atoms, 2×2×2 k-mesh, 458 empty bands, 150 eV screening cutoff): 2 s on 4 vCPUs (AMD EPYC).", "Our DFT code, DD-RSH-CAM single point (2 atoms, 7×7×7 k-mesh): 8 s on 16 vCPUs (AMD EPYC).", "Our DFT code, DD-RSH-CAM's screened stand-in single point with band energies (2 atoms, 7×7×7 k-mesh, bands at 2 k-points): 17 s on 16 vCPUs (AMD EPYC).", "Our DFT code, r²SCAN single point, 2 runs (2 atoms): 2 s (6×6×6 k-mesh) and 3 s (9×9×9 k-mesh) on 4 vCPUs (Intel Xeon).", "Our DFT code, r²SCAN single point with band energies, 3 runs (2 atoms): from 4 s (7×7×7 k-mesh, bands at 4 k-points) to 7 s (6×6×6 k-mesh, bands at 45 k-points) on 4 vCPUs, summing to 17 s.", "Our DFT code, HSE06 single point with band energies (2 atoms, 7×7×7 k-mesh, bands at 2 k-points): 11 s on 16 vCPUs (AMD EPYC).", "Our DFT code, r²SCAN DFPT Γ-point phonons, permittivity and Born charges with their ground state (2 atoms, 432 k-points, 2,000-point k-mesh for the density and further k-points of its own for the field's response): 14 s on 4 vCPUs (AMD EPYC).", "pydefect, finite-size charge corrections, 10 runs: 2 to 3 s each on 4 vCPUs, summing to 22 s.", "Its runs, timed or not, include those on the perfect crystal, and the semilocal search for the defect's structures."]}}